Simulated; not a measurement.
{"formula": "Mo2NiP3", "space_group": "C2/m", "property": "Bader charges", "method": {"name": "r²SCAN, with Bader's analysis of the density", "program": "our DFT code", "known_error": "In our tests on over 100 crystals, our DFT code's and VASP's mean charges of an element differed by 0.01 e in the median, and by about 0.3 e at most, in perchlorates, where our DFT code's match a calculation with all the electrons."}, "notes": ["Sites are numbered by element in the order of the structure's list, and are given only where an element's atoms differ by 0.05 e or more.", "A Bader charge is not an oxidation state: in a salt it's usually smaller, and in an alloy it also counts how the atoms share the space.", "Our own script averages the atoms' charges, and gives any maximum of the density on a bond between two like atoms of a non-metal or metalloid to those atoms.", "Electrons between the atoms, as in an electride, count as an atom's unless the density has a maximum there."], "structure": {"cell": {"a": 12.622, "b": 3.261, "c": 8.465, "beta": 105.25}, "sites": [["Mo", "4i", 0.1741, 0, 0.8717], ["Mo", "4i", 0.3238, 0, 0.6324], ["Ni", "2a", 0, 0, 0], ["Ni", "2d", 0, 0.5, 0.5], ["P", "4i", 0.0196, 0, 0.3085], ["P", "4i", 0.3173, 0, 0.3469], ["P", "4i", 0.3734, 0, 0.9398]], "relaxed_in": "r²SCAN", "starting_structure": "a calculated one from the Alexandria database"}, "values": {"mean_charges_e": {"Mo": 0.9, "Ni": 0.2, "P": -0.67}, "charges_of_unlike_sites_e": {"P1": -0.54, "P2": -0.78, "P3": -0.68}, "mean_basin_volumes_Å3": {"Mo": 13.3, "Ni": 10.2, "P": 15.8}}, "ground_state": {"method": "r²SCAN", "program": "our DFT code", "energy_above_hull_meV_per_atom": 74, "magnetic_order": "none"}, "run_times": {"this_property": ["Our DFT code, r²SCAN single point with Bader charges (12 atoms, 576 k-points): 21 s on 16 vCPUs (AMD EPYC)."]}}